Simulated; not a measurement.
{"material": "amorphous SiO₂/largely crystalline HfO₂ with an oxide layer of 75% Al and 25% P", "family": "dipole layers between amorphous silica and largely crystalline hafnia", "design": {"dopant": "Al", "codopant": "P", "share": 25}, "added_cations_1e14_per_cm2": {"Al": 5.44, "P": 1.81}, "method": "Learned potentials made this structure. NEP89 quenched the two films, and PET-MAD relaxed them, and then, with every mass set to 25 u, melted the middle of the stack at 5000 K, held it at 3200 K for 4.5 ps, cooled it to 1400 K in 9 ps and then to 100 K, and relaxed it. r²SCAN at 500 eV (PAW, Γ point, dipole correction) then relaxed it for up to 12 steps, towards 0.12 eV/Å. Atoms tagged 0 stayed where the potentials put them, and those tagged 2 moved as one body. The undoped stacks' and crystalline oxides' values were calculated beforehand in the DFT code, with the same PAW files. A threshold shift is the vacuum step of a blank, which is the same stack with a layer of HfO₂, less this stack's. In trials with P alone, no chain of bonds joined the silica to the hafnia in 3 of 16 cells. The shift of such a cell is that of two separate faces with the oxide between them, and not of a bonded gate stack.", "check_against_measurements": "This method missed its check: for six elements, differences between mean shifts were 0.32 V off, where 0.25 was allowed and predicting no change gives 0.44. That supports a large change's direction, and not its size. The other quantities are unchecked. Measured with Al alone, in other stacks: +40 mV for each 10¹⁴/cm² (Suarez-Segovia et al., IEEE Electron Device Letters), and +0.12 V for 0.56 nm of its oxide (Zheng et al., IEEE Transactions on Electron Devices, 2022). No measured shift was compared for P.", "limits": "There is no silicon channel, gate metal or fixed charge, and the layer was put at the interface by hand. The potentials have no explicit long-range electrostatics. PET-MAD's energies favour large dipoles more than r²SCAN's do, so it probably exaggerates differences between layers. The slab's free faces can set its gap. The melt's height is fixed by an assumed volume for each oxide, which the added thickness mostly repeats.", "note": "This is one small glass. Its step scatters from glass to glass by 0.6 to 1.2 V, depending on the layer, so only the mean of many is a prediction. A state's shares are as the DFT code divides it among the atoms, and another division would give other shares.", "zero_of_the_shifts": "The blank only adds HfO₂ to HfO₂, which should shift nothing, yet its vacuum step lies 0.26 ± 0.05 V from that of the stack with no layer, for an unknown cause. So the zero of these shifts is unsure by about that much, and those from the blank were mostly more negative than the measured ones.", "threshold_shift_of_all_cells_V": {"mean": 0.041, "standard_error": 0.094, "cells": 127, "mean_from_the_stack_with_no_layer": 0.302}, "r2SCAN": {"vacuum_step_hafnia_less_silica_eV": -0.428, "slab_gap_eV": 3.741, "highest_filled_state_shares": {"O": 0.94, "Si": 0.0, "Hf": 0.06, "P": 0.0, "Al": 0.0}, "lowest_empty_state_shares": {"O": 0.58, "Si": 0.14, "Hf": 0.24, "P": 0.01, "Al": 0.04}, "threshold_shift_V": -1.034, "largest_force_left_eV_per_angstrom": 0.914, "dopants": {"Al": {"effective_coordination_number": 4.0, "oxygen_bond_angstrom": 1.773, "share_of_its_oxygens_on_Si": 0.39, "share_of_its_oxygens_on_Hf": 0.22}, "P": {"effective_coordination_number": 3.89, "oxygen_bond_angstrom": 1.533, "share_of_its_oxygens_on_Si": 0.0, "share_of_its_oxygens_on_Hf": 0.5}}, "Si_O_Si_bridges": 42, "oxygens_on_one_Si": 11, "O_O_bonds": 0}, "structure_from_the_learned_potentials": {"cell_angstrom": [10.5, 10.5, 29.0], "elements": "O Si O O O O O O O O O O O Si Si Si O O Si Si O O O O Si Si O Si Si O Si O Si O O O O Si O Si Si O O O Si O O O O O Si O O O O O O O Si O Si O Si O O Si Si Si Si O O O Hf O O Hf Hf O O O O O O O O O O O O Hf O O O Hf O Hf O O O O O O Hf O Hf O O Hf Hf Hf O O Hf O O O Hf Hf O O O O Hf O Hf Hf O Hf O Hf O Hf O O Hf Hf O O O Hf O O O Hf P O Al O O O Al O Al Al O P O O Al O O O O O Al O", "tags": "0110011100010000110011011111000110010011100000101001011000011110001100111112112222211121222111121121222111221121222211221121212211222112221112121111111111111111111111", "positions_angstrom": [[9.02, 7.674, 6.133], [8.306, 8.443, 12.134], [3.3, 7.272, 10.741], [6.569, 7.898, 8.742], [5.704, 0.952, 7.784], [2.834, 9.063, 12.742], [7.181, 7.322, 12.472], [2.387, 1.916, 9.654], [7.184, 9.766, 6.195], [5.627, 4.313, 5.566], [6.888, 3.154, 7.451], [1.164, 3.477, 11.58], [9.786, 10.264, 6.092], [10.114, 6.482, 6.471], [3.222, 9.884, 6.413], [6.782, 3.162, 5.823], [1.393, 6.831, 13.694], [5.233, 0.657, 16.448], [4.653, 4.762, 6.832], [9.652, 3.538, 6.107], [5.73, 6.258, 10.558], [2.517, 4.761, 9.822], [3.261, 10.345, 7.965], [5.802, 2.74, 9.824], [5.063, 7.786, 14.748], [2.166, 6.373, 9.911], [2.485, 9.823, 10.249], [5.32, 0.38, 14.852], [9.175, 4.836, 8.729], [6.327, 1.685, 5.332], [5.993, 0.391, 6.26], [6.834, 10.191, 9.884], [3.269, 8.803, 11.239], [0.166, 2.249, 5.966], [3.303, 5.57, 6.408], [9.881, 5.355, 12.486], [5.41, 5.811, 7.798], [2.508, 6.942, 6.825], [5.102, 8.837, 11.382], [5.296, 2.592, 11.358], [7.672, 8.91, 9.338], [2.224, 7.022, 8.417], [3.272, 8.268, 6.332], [9.987, 6.098, 8.063], [8.67, 9.215, 6.623], [1.891, 0.118, 5.791], [8.523, 8.273, 10.532], [4.352, 3.371, 7.669], [5.326, 0.964, 11.646], [10.084, 5.055, 5.66], [0.534, 0.724, 6.495], [9.61, 4.162, 10.148], [1.067, 7.062, 6.113], [1.39, 0.996, 12.631], [6.324, 3.328, 12.348], [8.748, 9.251, 8.245], [8.274, 3.358, 5.251], [9.363, 3.619, 7.69], [5.638, 2.512, 8.257], [3.792, 3.144, 11.478], [6.205, 10.174, 11.366], [4.852, 6.975, 13.277], [10.128, 4.02, 11.676], [4.597, 10.316, 5.692], [0.81, 0.624, 8.124], [6.348, 6.304, 8.998], [2.439, 3.28, 10.581], [5.684, 7.166, 11.91], [2.168, 0.381, 9.014], [7.698, 5.417, 8.993], [7.462, 9.854, 12.34], [0.845, 6.73, 10.723], [10.47, 7.467, 17.807], [8.656, 8.484, 18.232], [7.154, 9.135, 20.136], [1.926, 0.689, 23.316], [0.003, 2.211, 18.352], [3.612, 7.821, 15.458], [3.675, 7.088, 23.748], [3.675, 9.895, 23.689], [7.174, 9.897, 23.696], [7.177, 1.838, 23.747], [3.676, 4.646, 23.694], [8.67, 1.138, 18.706], [6.997, 3.658, 20.102], [0.619, 6.027, 18.913], [8.916, 4.692, 21.74], [3.421, 0.508, 18.925], [8.924, 7.414, 21.932], [8.925, 0.692, 23.319], [5.424, 9.94, 21.735], [5.959, 6.25, 18.637], [6.615, 1.241, 14.343], [5.363, 9.88, 19.606], [0.134, 8.634, 20.003], [1.926, 5.94, 23.321], [9.699, 8.214, 12.826], [3.342, 5.359, 17.986], [8.914, 9.941, 21.734], [0.998, 7.051, 16.116], [7.173, 4.648, 23.702], [5.424, 4.692, 21.739], [5.427, 0.69, 23.32], [9.919, 0.726, 14.649], [1.922, 9.797, 19.599], [3.706, 8.722, 20.119], [3.675, 1.836, 23.746], [0.176, 3.276, 22.22], [7.042, 7.392, 17.48], [2.008, 4.771, 19.513], [1.923, 4.688, 21.738], [5.578, 3.469, 17.904], [3.677, 8.526, 22.218], [1.926, 2.161, 21.929], [5.426, 7.413, 21.935], [1.923, 9.936, 21.733], [4.372, 1.828, 17.748], [7.312, 2.645, 18.517], [0.173, 9.896, 23.686], [0.176, 7.088, 23.746], [7.508, 3.944, 15.295], [0.419, 0.597, 19.526], [0.176, 8.525, 22.216], [5.345, 8.623, 18.037], [7.176, 3.281, 22.223], [9.032, 9.88, 19.641], [7.177, 7.09, 23.749], [3.676, 3.277, 22.22], [0.507, 3.33, 19.915], [7.565, 2.811, 13.784], [0.177, 1.837, 23.745], [8.924, 5.942, 23.324], [5.428, 2.164, 21.934], [3.628, 6.13, 20.19], [3.75, 7.24, 18.468], [5.427, 5.941, 23.324], [8.926, 2.165, 21.932], [0.174, 4.646, 23.692], [2.006, 8.356, 18.164], [5.136, 4.706, 19.62], [3.636, 3.369, 19.962], [1.926, 7.41, 21.931], [0.659, 0.818, 16.844], [7.175, 8.53, 22.22], [0.188, 10.403, 15.716], [2.372, 4.727, 15.354], [8.803, 4.66, 16.274], [3.954, 0.794, 14.132], [8.704, 6.236, 17.099], [1.38, 3.426, 17.333], [0.236, 6.872, 12.353], [10.107, 4.681, 15.198], [0.327, 1.891, 13.589], [1.963, 8.012, 14.942], [3.389, 2.621, 16.214], [2.091, 3.349, 15.927], [1.301, 2.57, 14.884], [5.593, 9.308, 14.476], [0.939, 5.673, 15.001], [8.954, 3.425, 17.586], [1.52, 9.803, 14.94], [6.002, 1.13, 18.955], [6.18, 7.134, 15.719], [9.989, 9.198, 16.241], [2.51, 0.11, 13.531], [9.477, 2.804, 12.713]]}, "structure_after_r2SCAN": {"cell_angstrom": [10.5, 10.5, 29.0], "elements": "O Si O O O O O O O O O O O Si Si Si O O Si Si O O O O Si Si O Si Si O Si O Si O O O O Si O Si Si O O O Si O O O O O Si O O O O O O O Si O Si O Si O O Si Si Si Si O O O Hf O O Hf Hf O O O O O O O O O O O O Hf O O O Hf O Hf O O O O O O Hf O Hf O O Hf Hf Hf O O Hf O O O Hf Hf O O O O Hf O Hf Hf O Hf O Hf O Hf O O Hf Hf O O O Hf O O O Hf P O Al O O O Al O Al Al O P O O Al O O O O O Al O", "tags": "0110011100010000110011011111000110010011100000101001011000011110001100111112112222211121222111121121222111221121222211221121212211222112221112121111111111111111111111", "positions_angstrom": [[9.02, 7.674, 6.133], [8.151, 8.317, 12.143], [3.249, 7.209, 10.692], [6.569, 7.898, 8.742], [5.704, 0.952, 7.784], [2.73, 8.893, 12.651], [7.015, 7.205, 12.453], [2.457, 1.895, 9.604], [7.184, 9.766, 6.195], [5.627, 4.313, 5.566], [6.888, 3.154, 7.451], [1.104, 3.258, 11.479], [9.786, 10.264, 6.092], [10.114, 6.482, 6.471], [3.222, 9.884, 6.413], [6.782, 3.162, 5.823], [1.173, 6.633, 13.605], [4.868, 0.783, 16.328], [4.653, 4.762, 6.832], [9.652, 3.538, 6.107], [5.655, 6.218, 10.505], [2.454, 4.712, 9.795], [3.261, 10.345, 7.965], [5.788, 2.733, 9.825], [4.619, 7.65, 14.679], [2.127, 6.321, 9.874], [2.44, 9.776, 10.196], [4.963, 0.353, 14.763], [9.175, 4.836, 8.729], [6.327, 1.685, 5.332], [5.993, 0.391, 6.26], [6.833, 10.188, 9.898], [3.212, 8.748, 11.176], [0.166, 2.249, 5.966], [3.303, 5.57, 6.408], [10.051, 5.126, 12.57], [5.41, 5.811, 7.798], [2.508, 6.942, 6.825], [5.024, 8.801, 11.314], [5.262, 2.563, 11.355], [7.662, 8.911, 9.342], [2.224, 7.022, 8.417], [3.272, 8.268, 6.332], [9.987, 6.098, 8.063], [8.67, 9.215, 6.623], [1.891, 0.118, 5.791], [8.445, 8.212, 10.544], [4.352, 3.371, 7.669], [5.255, 0.933, 11.592], [10.084, 5.055, 5.66], [0.534, 0.724, 6.495], [9.579, 4.204, 10.166], [1.067, 7.062, 6.113], [1.067, 0.576, 12.44], [6.27, 3.304, 12.359], [8.748, 9.251, 8.245], [8.274, 3.358, 5.251], [9.363, 3.619, 7.69], [5.638, 2.512, 8.257], [3.765, 3.145, 11.46], [6.133, 10.135, 11.351], [4.592, 6.917, 13.155], [10.084, 3.791, 11.64], [4.597, 10.316, 5.692], [0.81, 0.624, 8.124], [6.348, 6.304, 8.998], [2.428, 3.236, 10.55], [5.519, 7.109, 11.866], [2.168, 0.381, 9.014], [7.698, 5.417, 8.993], [7.325, 9.728, 12.369], [0.754, 6.658, 10.61], [9.732, 7.072, 17.47], [8.031, 8.34, 17.678], [6.384, 8.567, 19.557], [1.178, 0.17, 22.837], [-0.766, 1.788, 18.02], [3.172, 7.426, 15.432], [2.928, 6.568, 23.269], [2.927, 9.375, 23.21], [6.426, 9.377, 23.217], [6.429, 1.319, 23.268], [2.928, 4.126, 23.215], [7.885, 0.738, 18.231], [6.289, 3.166, 19.582], [-0.129, 5.658, 18.644], [8.168, 4.172, 21.261], [2.645, 0.074, 18.516], [8.177, 6.894, 21.453], [8.177, 0.172, 22.84], [4.676, 9.42, 21.256], [5.116, 5.98, 18.309], [6.328, 1.133, 14.206], [4.575, 9.521, 19.168], [-0.607, 8.187, 19.484], [1.178, 5.42, 22.842], [9.541, 7.99, 12.797], [2.473, 5.037, 17.431], [8.167, 9.421, 21.255], [0.15, 6.407, 15.782], [6.426, 4.128, 23.223], [4.677, 4.172, 21.26], [4.679, 0.171, 22.841], [9.458, 0.178, 14.288], [1.164, 9.341, 19.11], [2.936, 8.255, 19.629], [2.928, 1.316, 23.267], [-0.571, 2.757, 21.741], [6.353, 7.237, 17.379], [1.252, 4.372, 19.022], [1.176, 4.168, 21.259], [4.79, 3.243, 17.518], [2.93, 8.006, 21.738], [1.179, 1.642, 21.45], [4.678, 6.893, 21.456], [1.175, 9.417, 21.254], [3.506, 1.677, 17.632], [6.482, 2.205, 17.908], [-0.574, 9.376, 23.207], [-0.571, 6.568, 23.267], [6.606, 3.634, 15.472], [-0.369, 0.166, 19.214], [-0.572, 8.005, 21.737], [4.602, 8.369, 17.548], [6.428, 2.762, 21.744], [8.307, 9.54, 19.214], [6.429, 6.57, 23.27], [2.929, 2.757, 21.741], [-0.219, 2.88, 19.535], [7.341, 2.789, 13.922], [-0.57, 1.317, 23.266], [8.177, 5.422, 22.844], [4.68, 1.644, 21.455], [2.86, 5.625, 19.706], [3.076, 6.812, 17.967], [4.679, 5.421, 22.845], [8.178, 1.645, 21.453], [-0.573, 4.126, 23.212], [1.304, 7.97, 17.568], [4.47, 4.325, 19.213], [2.936, 2.873, 19.368], [1.178, 6.891, 21.452], [0.024, 0.357, 16.602], [6.428, 8.011, 21.741], [-0.265, 9.936, 15.411], [1.437, 4.305, 14.881], [8.037, 4.401, 16.202], [3.602, 0.702, 13.975], [7.99, 5.924, 17.027], [0.581, 3.11, 17.025], [0.194, 6.815, 12.222], [9.023, 4.251, 14.753], [-0.152, 1.367, 13.278], [1.434, 7.511, 15.091], [2.627, 2.338, 15.958], [1.311, 3.004, 15.629], [0.515, 2.105, 14.701], [5.101, 9.212, 14.535], [0.004, 5.234, 14.388], [8.286, 3.075, 17.351], [1.174, 9.424, 14.816], [5.153, 0.855, 18.784], [5.788, 6.933, 15.529], [9.567, 8.675, 15.821], [2.203, -0.172, 13.475], [9.274, 2.585, 12.464]]}, "run_times": ["melt and quench of 2 cells with the learned potential PET-MAD, 64 runs (166 atoms): 2,057 to 5,194 s each on 4 vCPUs (AMD EPYC, Intel Xeon).", "r²SCAN relaxation, 127 runs (166 atoms): 99 to 726 s each on 16 vCPUs (AMD EPYC, Intel Xeon).", "HSE06 single point, 4 runs (166 atoms): 439 to 823 s each on 16 vCPUs (AMD EPYC, Intel Xeon)."]}